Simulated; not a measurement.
{"property": "core-level binding energies and their shifts (XPS)", "surface": "dried amorphous SiO₂, with strained, exposed Si and 1.4 free OH per nm²", "species": "NEt3 (triethylamine), adsorbed whole. Its N is bonded to 1 Si of the surface.", "structure_from": "r²SCAN+rVV10 in our DFT code relaxed it, after a search with a learned potential. It's the lowest structure found in which the adsorbate stays whole, and its reactions, which may lead lower, weren't searched for.", "series": ["Core levels after adsorption of NEt3 on amorphous SiO₂, changing how the surface is ended"], "slab": "The slab was cut from a glass that the learned potential PET-MAD-S 1.6 quenched from the melt, and that r²SCAN+rVV10 relaxed to zero stress. Its lower part is held, and the cut bonds there are capped with H or OH. That potential chose which silanols to condense, and annealed the top, and r²SCAN+rVV10 then chose among several forms. Here its cell has 58 O, 29 Si, 23 H, 6 C and N in all, on 1.45 nm², which makes 0.69 of the added species per nm². This is one patch of 1.5 nm² of one glass, whose sites differ from each other and from other patches'. It has strained small rings, and hollows about 5 Å deep. Its two silanols are a vicinal pair, with no hydrogen bond. One top Si is strongly flattened, and may be unusually reactive. The clean face is metastable, as a rearranged form of a slab of 95 atoms lies about 2.4 eV lower in r²SCAN+rVV10.", "definition": "A binding energy is the energy that takes one electron out of that atom's core shell, with the other electrons relaxed and the nuclei held, as in the main line of an X-ray photoelectron spectrum (XPS). It counts from the clean face's vacuum level, with the substrate's own lines held where they are on the clean face, as spectra are aligned in practice. A measured spectrum counts from the sample's Fermi level, and so lies several eV lower, so it's the distances between the lines here, the substrate's included, that compare with one. A shift is this line less the other, so that a positive one is a higher binding energy. Its initial-state part is the change in the depth of the shell's Kohn–Sham level without a hole, and its final-state part is the rest, which is negative where the hole is better screened. Satellites, multiplets and vibrations are left out.", "method": "Plane-wave PAW DFT in VASP 6.6.1, in r²SCAN, HSE06 and PBEsol, all on that one structure, with a cutoff of 450 eV, real-space projectors, Gaussian smearing of 0.05 eV, the Γ point, and the Coulomb kernel cut off across the vacuum. The PAW files are O, Si_GW, H, C and N_GW. Each energy is the difference of two self-consistent total energies, with and without the hole (ΔSCF). The hole is spherical and has no spin, and the rest of the core is frozen. The runs have no spin. The electron leaves the slab. Our own classical correction turns the thin slab, with a hole in every cell, into a thick solid with one hole. It treats the hole as a charge in a layered dielectric (after Komsa and Pasquarello, Phys. Rev. Lett. 110, 095505, 2013), whose permittivity is the slab's own answer to a field in r²SCAN. With a hole the bands' fillings are held, with few or no empty bands, so VASP's warnings of too few bands and of their order are expected. The energy is minimised until a step gains under 3 meV, or for at most 16 steps (twice, if those still gain over 30), in PBEsol from the ground state's orbitals, and then in each other functional from the last one's. That aims at the state which grows out of the ground state, though where the hole pulls an empty level down, electrons can drift into it. Charges are Bader's, from critic2, and count the hole's own. They're only a rough guide to a shift, since a hole makes its atom's basin swell, and the border between two atoms of one element moves easily. So a species' gain of Bader electrons overstates what the hole draws from the slab, most of all where its atom is bonded to the surface. A bond here is a distance within about 0.4 Å of the sum of two covalent radii.", "scale": "The calculation gives only differences, so each functional is made to match one measured line of each element, which no shift depends on: N 1s at 405.52 eV in NH3 gas (as given by Jana and Herbert, 2023); C 1s at 290.84 eV in CH4 gas (as given by Wang and Chong, 2025); Si 2p3/2 at 107.1 eV in SiH4 gas (our estimate from the 107.3 eV that Ozaki et al., 2016 give for Si 2p, which we take for the doublet's centre); O 1s at 539.9 eV in H2O gas (as given by Ozaki et al., 2016).", "known_errors": "Our lab check was on OH, water and small molecules on oxides, half of them on TiO₂. r²SCAN missed 14 measured shifts between two lines of one element in one sample by 0.30 eV on average, or 11% of their mean size (HSE06 by 0.31 eV and PBEsol by 0.29 eV), and by 1.1 at most, and had the right sign in 14 of the 14 of 0.2 eV or more. It missed 4 distances between lines of unlike elements by 0.34 eV on average, or 0.16% (HSE06 by 0.26 eV and PBEsol by 0.53 eV), and by 0.5 at most. That met our own marks. It had no case like this one, with such a species on this sort of substrate, so these values' errors may be larger. On the molecules by which we chose the PAW files, r²SCAN's shifts differed on average from those of all-electron PySCF, whose whole core relaxes, by 0.04 eV for N (1%; 8 molecules; 0.02 eV in the final-state part alone), 0.05 eV for C (1%; 10 molecules; 0.03 eV in the final-state part alone), 0.18 eV for Si (7%; 6 molecules; 0.11 eV in the final-state part alone) and 0.03 eV for O (2%; 8 molecules; 0.05 eV in the final-state part alone). In tests on a few insulators and semiconductors, a line moved by 0.03 eV on average and 0.16 at most with the holes twice as far apart, at the same coverage (21 holes, in PBEsol); by 0.03 eV on average and 0.10 at most with a thicker slab (9 holes, in PBEsol); by 0.01 eV on average and 0.08 at most with a finer k-mesh (15 holes, in PBEsol); by 0.03 eV on average and 0.13 at most with a cutoff of 600 eV and exact projectors (9 holes, in r²SCAN). Between our thin slabs of one compound, the distance of the substrate's own lines from each other varies by up to about 0.4 eV (0.7 in SrTiO₃). No shift of a surface species from a free molecule was checked against measurements, and such a one also has the error of the face's vacuum level. The lines are for this coverage, and include the field of the species in the other cells. In three PBEsol tests outside metals, a quarter of the coverage moved a line by 0.14 to 0.37 eV, or 14 to 27% of the species' change to the vacuum level. A line also depends on its structure: bonds 0.02 Å shorter moved one molecule's Hf 4f by 0.22 eV.", "substrate": {"about": "Its own lines are of a hole on one atom near the clean slab's middle, which is only 5 Å under its outermost atoms, moved by their initial-state shifts to the mean of that element's atoms there.", "binding_energy_eV": {"Si 2p3/2": {"r²SCAN": 108.81, "HSE06": 108.85, "PBEsol": 108.57}, "O 1s": {"r²SCAN": 538.17, "HSE06": 538.16, "PBEsol": 538.18}}, "standard_deviation_of_those_atoms'_levels_in_r²SCAN_eV": {"Si": 0.18, "O": 0.16}, "electronic_permittivity_in_the_slab's_middle_in_r²SCAN": 2.3, "change_of_the_vacuum_level_from_the_clean_face's_in_r²SCAN_eV": -1.16}, "lines": [{"line": "N 1s", "atom": "N1", "which_is": "N in NEt3, bonded to 3 C, and to Si of the surface", "atoms_like_it_with_itself": 1, "bond_lengths_ang": {"C": [1.52, 1.52, 1.53], "surface Si": [1.96]}, "height_over_the_clean_face's_outermost_heavy_atom_ang": 0.4, "binding_energy_eV": {"r²SCAN": 406.62, "HSE06": 406.74, "PBEsol": 406.73}, "shifts": [{"from": "free NEt3's N bonded to 3 C", "eV": {"r²SCAN": 2.45, "HSE06": 2.51, "PBEsol": 2.39}, "initial-state_part_in_r²SCAN_eV": 3.55, "final-state_part_in_r²SCAN_eV": -1.1}], "in_r²SCAN": {"bader_charge_without_and_with_the_hole_e": [-1.23, -1.18], "species'_gain_of_bader_electrons_with_the_hole": 0.14, "correction_for_the_hole's_images_already_included_eV": 2.36}}, {"line": "C 1s", "atom": "C2", "which_is": "C in NEt3, bonded to 2 H, C and N", "atoms_like_it_with_itself": 3, "bond_lengths_ang": {"H": [1.09, 1.09], "C": [1.52], "N": [1.52]}, "height_over_the_clean_face's_outermost_heavy_atom_ang": 0.6, "binding_energy_eV": {"r²SCAN": 292.08, "HSE06": 292.15, "PBEsol": 292.05}, "shifts": [{"from": "free NEt3's C bonded to 2 H, N and C", "eV": {"r²SCAN": 1.03, "HSE06": 1.07, "PBEsol": 0.95}, "initial-state_part_in_r²SCAN_eV": 1.8, "final-state_part_in_r²SCAN_eV": -0.77}], "in_r²SCAN": {"bader_charge_without_and_with_the_hole_e": [0.28, -0.8], "species'_gain_of_bader_electrons_with_the_hole": 0.09, "range_of_the_like_atoms'_initial-state_shifts_from_this_one_eV": [-0.12, 0.05], "correction_for_the_hole's_images_already_included_eV": 2.37}}, {"line": "C 1s", "atom": "C3", "which_is": "C in NEt3, bonded to 3 H and C", "atoms_like_it_with_itself": 3, "bond_lengths_ang": {"H": [1.09, 1.09, 1.09], "C": [1.52]}, "height_over_the_clean_face's_outermost_heavy_atom_ang": -0.2, "binding_energy_eV": {"r²SCAN": 290.82, "HSE06": 290.84, "PBEsol": 290.77}, "shifts": [{"from": "free NEt3's C bonded to 3 H and C", "eV": {"r²SCAN": 0.46, "HSE06": 0.47, "PBEsol": 0.38}, "initial-state_part_in_r²SCAN_eV": 1.27, "final-state_part_in_r²SCAN_eV": -0.81}], "in_r²SCAN": {"bader_charge_without_and_with_the_hole_e": [0.0, -1.14], "species'_gain_of_bader_electrons_with_the_hole": 0.07, "range_of_the_like_atoms'_initial-state_shifts_from_this_one_eV": [-0.23, 0.13], "correction_for_the_hole's_images_already_included_eV": 2.3}}, {"line": "Si 2p3/2", "atom": "Si4", "which_is": "surface Si bonded to 4 O, and to N of the species", "atoms_like_it_with_itself": 1, "bond_lengths_ang": {"O": [1.71, 1.72, 1.73, 1.75], "species N": [1.96]}, "height_over_the_clean_face's_outermost_heavy_atom_ang": -1.5, "binding_energy_eV": {"r²SCAN": 109.04, "HSE06": 109.13, "PBEsol": 108.78}, "shifts": [{"from": "the substrate's own line", "eV": {"r²SCAN": 0.23, "HSE06": 0.28, "PBEsol": 0.21}, "initial-state_part_in_r²SCAN_eV": 0.65, "final-state_part_in_r²SCAN_eV": -0.42}], "in_r²SCAN": {"bader_charge_without_and_with_the_hole_e": [3.19, 3.21], "correction_for_the_hole's_images_already_included_eV": 2.21}}], "agreement_of_the_functionals": {"shifts_whose_sign_they_agree_on": 4, "shifts_whose_sign_they_disagree_on": 0, "their_mean_span": "0.10 eV, or 9% of the shifts' mean size"}, "clean_face's_top_atoms'_binding_energies_in_r²SCAN_eV": ["Si bonded to 4 O, 1.1 Å deep: 109.34"], "structure": {"about": "In Å, with z along the outward normal. The atoms with lines are numbered, and the rest of the species and the slab's nearest atoms follow.", "cell_ang": [[12.048, 0.0, 0.0], [-0.184, 12.041, 0.0], [0.0, 0.0, 23.0]], "atoms": ["N1 0.00 0.00 0.00", "C2 1.19 0.92 0.20", "C3 2.45 0.57 -0.57", "Si4 -0.70 0.19 -1.82", "C -1.11 1.80 1.55", "C -1.07 0.37 1.04", "C 0.44 -1.41 0.34", "C -0.64 -2.47 0.28", "H -0.27 2.04 2.19", "H -2.02 1.88 2.16", "H -1.18 2.54 0.76", "H -0.88 -0.29 1.89", "H -2.02 0.09 0.60", "H 1.40 0.92 1.27", "H 0.85 1.92 -0.08", "H 3.18 1.35 -0.37", "H 2.27 0.55 -1.64", "H 2.89 -0.38 -0.26", "H 0.88 -1.35 1.34", "H 1.23 -1.68 -0.36", "H -0.19 -3.42 0.55", "H -1.06 -2.57 -0.72", "H -1.46 -2.28 0.98", "O 0.31 1.17 -2.80", "O -1.44 1.67 -1.37", "O 0.23 -1.17 -2.36", "O -2.23 -0.64 -1.73", "O 2.44 -0.48 -3.82", "O -2.52 3.97 -1.06", "O -2.06 0.67 -4.27", "O 2.36 -2.84 -2.77", "Si -2.79 2.46 -1.69", "Si 1.40 -1.65 -3.38", "O 2.17 -4.56 -0.90", "Si 3.96 -0.02 -4.09", "O -3.97 1.30 -1.38", "O 4.03 1.62 -3.99", "Si 0.35 1.91 -4.22", "Si -3.83 -0.26 -1.95", "O 4.56 -2.80 -1.37", "O 2.11 -7.15 -0.37", "O 4.93 -0.71 -2.98", "O -2.54 -5.45 -0.72", "O -0.16 -6.27 -1.14", "Si 3.30 -3.78 -1.86", "O -1.87 -1.96 -4.17", "Si -2.82 -0.72 -4.56"]}, "run_times": ["the ground state of a slab in VASP, in PBEsol and then r²SCAN and then HSE06, with its answer to a field (117 atoms): 758 s on 16 vCPUs (Intel Xeon).", "a core hole of a slab in VASP, in PBEsol and then r²SCAN and then HSE06, 4 runs (117 atoms): 418 to 590 s each on 16 vCPUs (AMD EPYC, Intel Xeon)."]}